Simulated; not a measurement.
{"formula": "AlNbO4", "space_group": "Pbcn", "property": "Seebeck coefficient against doping and temperature", "of": {"carriers": "electrons"}, "method": {"name": "Boltzmann equation at a constant relaxation time, on r²SCAN's bands with spin–orbit coupling", "program": "The DFT code and BoltzTraP2 26.3.1", "known_error": "In our only tests with gaps over 1 eV in r²SCAN, on three oxides and TiCoSb, whose gaps reach 2.2 eV, it fell short of all 14 measured coefficients, typically by a third. Our checks add no k-points between the lines that a note describes, so a value can occasionally be off by several times what they show, above all where many bands cross near an edge, as in a supercell."}, "notes": ["Each mass is that of one parabolic band with as many electrons and the same conductivity or Seebeck coefficient.", "The values without an axis are for grains of all orientations side by side.", "While one sign of carrier conducts, the coefficient depends on how the relaxation time changes with energy, and not on its length. The second set of values has scattering in proportion to the density of states, which in doped crystals missed measurements by more, nearly always falling short, and sometimes had the wrong sign.", "Doping only moves the Fermi level in the static crystal's bands, which is crude at 10²¹ per cm³. Phonon drag and polarons are left out, and whether the crystal can be so doped or so heated isn't calculated.", "The remaining notes are on the crystal's structure and ground state.", "In a wide-gap oxide of Ti, V, Nb, Ta, Mo or W, the gap in r²SCAN is typically 0 to 15% below the measured edge of absorption, by our tests."], "caution": "Some of these results are doubtful; see the notes after them.", "structure": {"cell": {"a": 4.478, "b": 11.299, "c": 4.759}, "sites": [["Al", "4c", 0, 0.0662, 0.25], ["Nb", "4c", 0, 0.3331, 0.25], ["O", "8d", 0.2266, 0.1869, 0.0806], ["O", "8d", 0.2324, 0.0572, 0.5773]], "relaxed_in": "r²SCAN", "starting_structure": "a guess, made by putting other elements into another crystal's structure, and relaxing or resizing it with learned potentials"}, "values": {"net_doping_per_cm3": [1e+18, 1e+19, 1e+20, 1e+21], "seebeck_coefficient_microvolt_per_K": {"300 K": [-622, -424, -233, -75], "600 K": [-712, -514, -318, -136], "900 K": [-771, -572, -375, -187]}, "seebeck_coefficient_with_scattering_by_density_of_states_microvolt_per_K": {"300 K": [-564, -367, -180, -40], "600 K": [-655, -457, -261, -78], "900 K": [-709, -510, -313, -121]}, "seebeck_coefficient_by_axis_microvolt_per_K": {"a": {"300 K": [-627, -430, -238, -80], "600 K": [-722, -524, -328, -149], "900 K": [-783, -585, -388, -200]}, "b": {"300 K": [-616, -418, -226, -78], "600 K": [-710, -512, -316, -138], "900 K": [-770, -571, -374, -187]}, "c": {"300 K": [-622, -424, -233, -72], "600 K": [-707, -509, -312, -127], "900 K": [-763, -565, -367, -178]}}, "conductivity_over_relaxation_time_1e18_per_ohm_m_s": {"300 K": [0.022, 0.22, 2.2, 18], "600 K": [0.017, 0.17, 1.7, 14], "900 K": [0.012, 0.12, 1.2, 10]}, "conductivity_over_relaxation_time_by_axis_1e18_per_ohm_m_s": {"a": {"300 K": [0.019, 0.19, 1.8, 16], "600 K": [0.015, 0.15, 1.5, 13], "900 K": [0.011, 0.11, 1.1, 9.7]}, "b": {"300 K": [0.014, 0.14, 1.4, 10], "600 K": [0.011, 0.1, 1.0, 8.3], "900 K": [0.0073, 0.073, 0.72, 6.1]}, "c": {"300 K": [0.034, 0.34, 3.3, 27], "600 K": [0.025, 0.25, 2.5, 20], "900 K": [0.017, 0.17, 1.7, 14]}}, "fermi_level_above_the_conduction_band_bottom_eV": {"300 K": [-0.12, -0.06, 0.0, 0.12], "600 K": [-0.31, -0.19, -0.07, 0.08], "900 K": [-0.53, -0.35, -0.17, 0.03]}, "conductivity_mass_in_electron_masses": {"300 K": [1.3, 1.3, 1.3, 1.6], "600 K": [1.7, 1.7, 1.7, 2.1], "900 K": [2.4, 2.4, 2.4, 2.8]}, "seebeck_mass_in_electron_masses": {"300 K": [2.7, 2.7, 2.7, 2.6], "600 K": [2.7, 2.7, 2.7, 2.7], "900 K": [2.9, 2.9, 2.9, 2.9]}, "highest_power_factor_over_relaxation_time_1e10_W_per_m_K2_s": {"300 K": 14, "600 K": 27, "900 K": 35}, "doping_at_that_power_factor_per_cm3": {"300 K": 3e+20, "600 K": 6e+20, "900 K": 1e+21}, "seebeck_coefficient_at_that_power_factor_microvolt_per_K": {"300 K": -150, "600 K": -172, "900 K": -187}, "gap_of_these_bands_eV": 3.2}, "ground_state": {"method": "r²SCAN", "program": "dft", "energy_above_hull_meV_per_atom": 17, "magnetic_order": "none"}, "notes_on_the_results": {"notes": ["The bands have a gap of 3.20 eV, against a gap of 3.20 eV without spin–orbit coupling.", "Within 0.3 eV of their bottom, the conduction bands have minima at Γ (one valley), at a point near k = (0, 0, 0.44) (2 valleys), at a point near k = (0, 0.5, 0.36) (2 valleys, 0.14 eV higher), at the zone-boundary point k = (0.5, 0, 0) (one valley, 0.26 eV higher) and further off at other points. Here k is in the reciprocal axes of the conventional cell. Valleys with a barrier of under 15 meV between them count as one. Where two bands cross, the interpolation can make the crossing look like a valley.", "The sums count the calculated bands' states within 1.2 eV of the band edges, with BoltzTraP2's limit on the Fermi function's argument (fd._FD_XMAX) set to 60. For the second set, our script finds the mean squared velocity at each energy in bins of 0.005 meV, on up to eight randomly shifted k-meshes.", "BoltzTraP2 interpolated the bands from 387 k-points that symmetry leaves distinct, and misses further points near the edges by about 3 meV. The crystal's lattice planes lie up to 11.3 Å apart, so each k-point near a band edge was put on a line of 12 across the zone, at right angles to those planes. As a check, the sums were repeated with lines of half as many, and with a Fourier series that is smoother from one line to the next, each time with other random shifts. That changes the given tables of Seebeck coefficients and conductivities by 4% or less, with a coefficient's size taken as at least 86 μV/K and at most 500.", "The highest power factor is sought among the dopings of 10¹⁷ to 10²¹ per cm³ that give the coefficient the carriers' own sign, and leave the Fermi level within 0.5 eV of the gap. At 900 K it is still rising at one of those limits.", "The remaining notes are on the crystal's structure and ground state.", "The crystal lies 17 meV per atom above another structure of this formula, one from the Materials Project in space group C2/m."]}, "run_times": {"this_property": ["r²SCAN+SOC single point with band energies, 3 runs (24 atoms, 40 k-points): from 22 s (bands at 40 k-points) to 44 s (bands at 131 k-points) on 16 vCPUs (AMD EPYC), summing to 89 s.", "r²SCAN+SOC single point with band energies (24 atoms, 40 k-points, bands at 219 k-points): 3.3 min on 16 vCPUs (Intel Xeon).", "BoltzTraP2, band interpolation and Boltzmann transport, 3 runs (24 atoms, 21 bands): from 19 s to 23 s (both of those: 387 irreducible k-points) on 4 vCPUs (AMD EPYC), summing to 62 s.", "BoltzTraP2, band interpolation and search for valleys (24 atoms, 21 bands, 174 irreducible k-points): 4 s on 4 vCPUs (AMD EPYC).", "Together these used 81 vCPU-minutes."]}}